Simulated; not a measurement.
{"fragment": "C", "formula": "C", "covered_by": "I*, 4 in the cell, or 4.0 a nm²", "face": "Rh(111)", "about": "Part of a network of reactions for the thermal atomic layer deposition of Rh on itself. The slab was cut from the crystal at rev-vdW-DF2's lattice (a = 3.811 Å), and is 6.6 Å thick, with its lowest 50% of atoms held. In rev-vdW-DF2's tests of this slab with Cl, CO and an adatom, a finer k-mesh than the energies' moved an energy of adsorption by up to 0.01 eV (0.6%), a wider cell (where the site was the same) by 0.04 eV (2.1%), and more held layers by 0.06 eV (3.0%), where the percentages are of those energies' mean size. The clean slab has no moment in rev-vdW-DF2, but r²SCAN+rVV10 has a magnetic state that is 3 meV an atom lower, which isn't used.", "method": "Plane-wave PAW DFT in our DFT code. rev-vdW-DF2 made the structures and vibrations, from starts that learned potentials proposed, and r²SCAN+rVV10, optB88-vdW and RPBE are single points on those structures. optB88-vdW is close kin to rev-vdW-DF2, so their agreement shows little. RPBE has no dispersion, so it binds large fragments too weakly, to the slab and to each other. A star marks what is adsorbed. Energies are electronic, with no zero-point energy unless they say so. PET-MAD ran with D3 dispersion. The slab is Rh64, with its lowest 32 atoms held, in a cell of 1.01 nm² by 22.5 Å, with a dipole correction. Its k-mesh is 2×2 shifted for structures and 3×3 shifted for energies, which are extrapolated from a Gaussian smearing of 0.2 eV. Each energy had a search for lower electronic states. rev-vdW-DF2's also tested for a magnet, and the other methods have spin only where it found one. In a bond or a structure the slab's atoms are marked (s) and the layer's (l), and z is from the slab's highest atom under the layer alone. Atoms count as bonded within 1.22 times the sum of their covalent radii plus 0.1 Å, and hollows of different stacking aren't told apart. Wavenumbers are with the slab held still, so by the reduced mass the stretch of a bond to one of its atoms is too low, by up to about half where that atom is much the lighter. The layer is held still too, so the stretch of a heavy atom's bond to one of its light atoms can be several times too low. The layer's copies are spectators, and whatever the equation names is added to them. Every structure has that same count, which stay whole on the slab but are arranged anew, and its energy is taken against the layer alone, as its own search arranged it, which needn't be the lowest way. What is added can squeeze the spectators into the rest of a small cell, which can cost more than on a wide face at this coverage. Only a metal atom that is added, bare or in a complex, may bond to spectators, and not if one of its ligands is their like. Any other bond to one counts as another species, and so as another step. Whether such a layer would form, or last at a process's temperature, isn't tested here.", "the_layer_alone_in_rev-vdW-DF2": {"copies_by_their_bonds": {"I to 3 Rh": 4}}, "known_errors": ["Against 9 binding energies of H, O and small molecules on Ru, Rh and Ir, derived from measurements, the mean absolute error was 0.33 eV (29% of the mean size) in rev-vdW-DF2, 0.49 (43%) in r²SCAN+rVV10, 0.33 (29%) in optB88-vdW and 0.29 (25%) in RPBE. In rev-vdW-DF2, all of them were too strong. RPBE's error is mostly that of NH₃ and two alkanes, which it binds too weakly or not at all. In rev-vdW-DF2, 7 differences between them of over 0.2 eV (0.61 on average) were 25% off, and 100% had the right sign. So rev-vdW-DF2 missed our pass mark (0.2 eV and 25%, with differences under 50% off and 85% right in sign). Trends between faces are barely tested. No measured case had a halogen, a precursor or a large ligand, or was on Mo or a compound.", "That check is of clean faces. Among spectators only two values were checked, water's binding among O on Ru and CO's barrier to burning among O on Rh (with 0.44 of a layer, against the measured 0.5), and the mean absolute error was 0.18 eV (20% of the mean size) in rev-vdW-DF2, 0.33 (37%) in r²SCAN+rVV10, 0.18 (21%) in optB88-vdW and 0.27 (30%) in RPBE. These are too few for a pass.", "A lower arrangement may exist. A fragment that is no step's reactant has seldom had such a start.", "Of 161 random states and tops on covered faces, a search twice as long from another seed found one lower by over 0.1 eV for 29 (18%), by 1.12 eV at most, and only a higher one for 25. It found one for 1 of the 2 that had none.", "In 14 random cases with no spin in the narrower cells, VASP's r²SCAN+rVV10 gave the saddles' heights over their two ends within 0.008 eV of this program's on average (1.0% of their mean size), and 0.04 eV at worst."], "search": "The learned potential PET-MAD relaxed 72 starts, and then 32 changes to the lowest. Some were set aside, as it bonded to a spectator (4 starts). Another learned potential relaxed the lowest again. DFT relaxed 4 of the proposed structures.", "reaction": "CH4(g) → C* + 2 H2(g)", "its_energy_eV": {"covered": {"rev-vdW-DF2": 1.82, "r²SCAN+rVV10": 1.88, "optB88-vdW": 1.88, "RPBE": 2.23, "range": "0.41 eV, 21% of their mean size (0.06 eV without RPBE)", "signs": "agree"}, "clean": {"rev-vdW-DF2": 1.39, "r²SCAN+rVV10": 1.4, "optB88-vdW": 1.47, "RPBE": 1.76}}, "rise_from_the_clean_face_eV": {"rev-vdW-DF2": 0.43, "r²SCAN+rVV10": 0.48, "optB88-vdW": 0.41, "RPBE": 0.46, "range": "0.07 eV, 16% of their mean size (0.07 eV without RPBE)", "signs": "agree"}, "in_rev-vdW-DF2": {"bonded": "C to 3 Rh", "bonded_on_the_clean_face": "C to 3 Rh", "bonds_to_the_slab_Å": {"C1–Rh(s)": [1.86, 1.87, 1.93]}, "bader_charge_e": -0.39, "work_function_eV": {"the_layer_alone": 4.45, "with_it": 4.53}, "wavenumbers_cm-1": "474 541 579", "to_the_nearest_spectators_Å": ["C1–I(l) 3.60", "C1–I(l) 4.18", "C1–I(l) 4.30"], "structure_Å": "C1 0.00 0.00 1.02; Rh(s) -1.40 -0.71 0.02; Rh(s) 0.02 1.69 0.10; Rh(s) 1.42 -0.70 0.02; I(l) 0.03 3.40 2.22; I(l) -1.32 -3.80 2.16; I(l) -4.03 0.97 2.17"}, "run_times": ["a search for a fragment's layers with the learned potential PET-MAD (74 atoms): 710 s on 16 vCPUs (AMD EPYC).", "anneals by molecular dynamics, and relaxations with a learned potential, and not DFT (68 atoms): 116 s on one shared H100.", "relaxations with a learned potential, and not DFT, 2 runs (68 to 69 atoms): 1 s each on one shared H100.", "rev-vdW-DF2 relaxation of a slab in our DFT code, 8 runs (68 to 69 atoms): 39 to 202 s each on 16 vCPUs (AMD EPYC, Intel Xeon).", "rev-vdW-DF2 single point on a slab in our DFT code, with a search for lower electronic states, 3 runs (68 to 69 atoms): 21 to 250 s each on 16 vCPUs (AMD EPYC).", "a search for a fragment's poses with the learned potential PET-MAD (65 atoms): 41 s on 16 vCPUs (AMD EPYC).", "a search for a fragment's poses among spectators with the learned potential PET-MAD (69 atoms): 149 s on 16 vCPUs (AMD EPYC).", "r²SCAN+rVV10 single point on a slab in our DFT code, with a search for lower electronic states, 2 runs (68 to 69 atoms): 128 to 311 s each on 16 vCPUs (AMD EPYC, Intel Xeon).", "optB88-vdW single point on a slab in our DFT code, with a search for lower electronic states, 2 runs (68 to 69 atoms): 70 to 228 s each on 16 vCPUs (AMD EPYC, Intel Xeon).", "RPBE single point on a slab in our DFT code, with a search for lower electronic states, 2 runs (68 to 69 atoms): 33 to 55 s each on 16 vCPUs (AMD EPYC).", "rev-vdW-DF2 force constants of an adsorbate by finite differences in our DFT code (69 atoms): 212 s on 16 vCPUs (Intel Xeon)."]}